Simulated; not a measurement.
{"formula": "Ca4NdO(BO3)3", "space_group": "Cm", "property": "refractive index and optical absorption", "method": {"name": "r²SCAN by independent particles, moved to HSE06's gap, without excitons, local fields, phonons or spin–orbit coupling", "program": "our DFT code", "known_error": "We have no test with 4f electrons held in the core, and in our tests on 54 other crystals with direct gaps over 1.2 eV, it missed the refractive index measured below the gap by 3% on average."}, "notes": ["The 4f electrons of Nd are held in the core, so every transition from or to them is missing, and the real crystal can absorb light below these onsets.", "The onsets share the error of HSE06's gap. In our tests on 19 crystals other than halides to which it gave over 6 eV, HSE06 missed the measured gap, mostly an edge of absorption, by 0.65 eV on average, and was usually too narrow.", "The remaining notes are on the crystal's structure and ground state.", "Nd is calculated as trivalent, with its 4f electrons held in the core, so their moment and levels are left out. Its PAW file is pslibrary's, regenerated with an added f projector that was set by agreement with VASP.", "The gap in r²SCAN is usually too narrow, but the 4f levels that are left out, above all Pr's and Tb's, can really lie inside a wide gap, and make the real one narrower still."], "values": {"refractive_index_at_long_wavelengths": 1.72, "electronic_permittivity": 2.95, "refractive_index_at_589_nm": 1.74, "refractive_index_at_589_nm_by_polarisation": {"at 18° from c": 1.72, "along b": 1.73, "at 29° from a": 1.75}, "birefringence_at_long_wavelengths": 0.028, "birefringence_at_589_nm": 0.028, "abbe_number": 57, "onset_of_direct_absorption_at_1_per_μm_eV": 6.73, "onset_above_band_gap_eV": 0.61, "onset_of_direct_absorption_at_10_per_μm_eV": 7.17, "direct_absorption_at_589_nm_per_μm": 0, "efficiency_of_an_ideal_solar_cell_0.5_μm_thick_by_direct_absorption_percent": 0.0}, "structure": {"cell": {"a": 8.12, "b": 15.993, "c": 3.601, "beta": 101.4}, "sites": [["Ca", "4b", 0, 0.1135, 0], ["Ca", "4b", 0.1264, 0.3181, 0.3342], ["Nd", "2a", 0.3559, 0, 0.6678], ["B", "2a", 0.7382, 0, 0.3747], ["B", "4b", 0.3117, 0.1949, 0.7568], ["O", "2a", 0.1774, 0, 0.0864], ["O", "2a", 0.5651, 0, 0.2768], ["O", "4b", 0.1571, 0.1697, 0.5582], ["O", "4b", 0.3237, 0.4251, 0.4234], ["O", "4b", 0.3252, 0.2696, 0.9485], ["O", "4b", 0.4524, 0.1456, 0.7584]], "relaxed_in": "r²SCAN", "starting_structure": "a calculated one from the Materials Project"}, "ground_state": {"method": "r²SCAN", "program": "our DFT code", "energy_above_hull_meV_per_atom": 0, "magnetic_order_without_4f_moments": "none"}, "notes_on_the_results": {"notes": ["Every transition is moved up by 1.10 eV, which makes the least direct gap 6.12 eV, as in HSE06. That is also its band gap.", "The transition across r²SCAN's least direct gap, at Γ, is weak: its Kane energy 2|p|²/m is 0.03 eV, as a mean over polarisations. The first transition at that point whose mean Kane energy is 1 eV or more lies 0.89 eV higher.", "Direct absorption that is under 1 per μm, but can still matter in a thick piece, begins at the least direct gap of 6.12 eV.", "Some polarisation reaches 1 per μm at 6.64 eV, and at 6.97 eV all of them do, a spread of 0.33 eV. The first polarisation lies at 6° from c and the last along b, 90° apart.", "Up to 13 eV, the mean ε₂, smoothed by 0.1 eV, has peaks of 4.1 at 9.6 eV and 3.8 at 11.8 eV."]}, "run_times": {"this_property": ["Our DFT code, HSE06 single point with band energies (18 atoms, 24 k-points, bands at 4 k-points): 1.8 min on 16 vCPUs (Intel Xeon).", "Our DFT code, r²SCAN single point with independent-particle optics (18 atoms, 81 k-points, 137 bands, k·p interpolation between the k-points): 3.5 min on 4 vCPUs (Intel Xeon).", "Our DFT code, r²SCAN single point with independent-particle optics (18 atoms, 81 k-points, 1 k-point for the optics, 58 empty bands): 67 s on 4 vCPUs (Intel Xeon).", "Together these used 47 vCPU-minutes."]}}